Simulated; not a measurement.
{"formula": "La4FeSb2S10", "space_group": "Pbcm", "property": "a calculation that gave no result", "of": "relaxed structure and ground state", "method": {"name": "LAK", "program": "VASP 6.6.1", "in_general": "The crystal is relaxed with density functional theory in VASP, a plane-wave PAW code, using LAK, a meta-GGA functional, with spin. DFT starts from a learned potential's guess (PET-MAD or PET-OMat) where that lies near the starting structure, and from the starting structure too where the guess goes far. A few collinear magnetic orders are tried wherever a moment survives, and the relaxation keeps the starting symmetry unless such an order lowers it. All this is at 0 K, for perfectly ordered crystals, without zero-point energy, spin–orbit coupling, a Hubbard U or long-range dispersion forces. VASP gives the energies, forces and stresses, and our own optimiser moves the atoms and the cell, with the stress corrected for the finite cutoff."}, "notes": ["Its times may leave out other runs that it had begun."], "structure": {"relaxed_in": null, "starting_structure": "a measured one from the Crystallography Open Database", "before_relaxation": {"space_group": "Pbcm", "cell": {"a": 15.066, "b": 7.59, "c": 13.341}, "sites": [["La", "4c", 0.1226, 0.25, 0], ["La", "4c", 0.627, 0.25, 0], ["La", "4d", 0.1897, 0.6206, 0.25], ["La", "4d", 0.4372, 0.377, 0.25], ["Fe", "4c", 0.3756, 0.25, 0], ["Sb", "4d", 0.0354, 0.9549, 0.25], ["Sb", "4d", 0.2842, 0.0488, 0.25], ["S", "4d", 0.125, 0.2397, 0.25], ["S", "4d", 0.3734, 0.7597, 0.25], ["S", "8e", 0.0436, 0.5775, 0.1047], ["S", "8e", 0.2082, 0.5843, 0.6052], ["S", "8e", 0.2897, 0.0763, 0.6024], ["S", "8e", 0.4647, 0.0863, 0.1049]]}}, "notes_on_the_results": {"notes": ["It was stopped before it finished."]}, "run_times": {"this_calculation": ["The learned potential PET-OMat, first guess at the structure, which DFT may not use (68 atoms): 11 s on 4 vCPUs (AMD EPYC).", "VASP, LAK single point (68 atoms, 4 k-points, spin-polarised, light settings): 88 min on 16 vCPUs (Intel Xeon).", "The learned potential PET-OMat, finite-difference Hessian to precondition DFT's relaxation (68 atoms): 14 s on 4 vCPUs (Intel Xeon).", "VASP, LAK relaxation, unfinished (68 atoms, 16 k-points, spin-polarised): 5.0 h on 32 vCPUs (AMD EPYC).", "Together these used 184 vCPU-hours."]}}